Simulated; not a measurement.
{"formula": "FeO(OH)", "space_group": "Pnma", "property": "relaxed structure and formation energy", "method": {"name": "r²SCAN+U (U = 2.5 eV on Fe)", "program": "dft", "known_error": "On oxides and halides with a U in our tests, it missed measured formation enthalpies by 0.03 eV per atom and volumes by 1% on average. Its competing phases and elements may have used any of our builds. Put on one zero, their energies agreed within 0.13 meV per atom in nine of ten, but about one magnetic run in fifty ended in another state."}, "notes": ["A learned potential took the relaxation's first steps, and DFT finished it. No distortion of lower symmetry was looked for, except any that an order of spins or orbitals brings, so the crystal may be unstable against one.", "The hull is built from a list of measured and predicted phases of these elements, in the same method. Most of those were relaxed by a learned potential and then loosely by DFT, which in a few left the potential's cell as it was.", "The energies of the metals with a U, and of O₂, F₂ and Cl₂, each have a shift that is fitted to measured formation enthalpies.", "The formation energy leaves out zero-point energy, which matters with so much hydrogen.", "A label such as O1 counts that element's sites, in the structure's order.", "The formation energy is relative to Fe's fitted energy, O₂'s fitted energy and H₂ molecules.", "In our tests on oxides, the gap in r²SCAN with a U missed measured ones by 0.5 eV on average, and was about as often too wide as too narrow.", "r²SCAN+U can choose the wrong magnetic order, or give one to a crystal that really has none."], "values": {"formation_energy_eV_per_atom": -1.488, "energy_above_hull_meV_per_atom": 0, "band_gap_eV": 2.31, "gap_is_direct": true, "least_direct_gap_eV": 2.31, "density_g_per_cm3": 4.23, "volume_Å3_per_atom": 8.72, "magnetic_order": "antiferromagnetic", "kind_of_order_is_decided_in_this_method": true, "net_moment_μB_per_formula_unit": 0.0, "dimensions_of_bonding": 3, "is_polar": false, "nearest_neighbours_Å": {"O–H": 0.98, "Fe–O": 1.93}, "neighbours": {"Fe": "6 O (1 at 1.93, 2 at 1.97 and 3 at 2.11 Å) [FeO₆ octahedron, angles 76 to 101°]", "O1": "1 H at 1.79 Å (bonded to another atom) and 3 Fe (1 at 1.93 and 2 at 1.97 Å)", "O2": "1 H at 0.98 Å and 3 Fe at 2.11 Å", "H": "1 O at 0.98 Å, facing 1 O at 1.79 Å (O–H···O 160°)"}, "shortest_distances_of_other_pairs_Å": {"Fe–Fe": 3.03}, "lowest_mixture_of_other_formulas": [{"formula": "Fe2O3", "space_group": "R-3c", "share_of_atoms": 0.625, "formation_energy_eV_per_atom": -1.703, "structure_is_from": "the Materials Project"}, {"formula": "H2O", "space_group": "Cmc2_1", "share_of_atoms": 0.375, "formation_energy_eV_per_atom": -1.094, "structure_is_from": "the Materials Project"}], "energy_above_that_mixture_meV_per_atom": -13}, "measured": ["Measured at an unlisted temperature: a = 9.951 Å, b = 3.018 Å and c = 4.598 Å (Yang et al., Acta Crystallographica E, 2006; COD 2211652). The relaxed volume is 1.0% larger. In the measured cell, the relaxed fractional coordinates put every atom within 0.10 Å of its measured place.", "The measured enthalpy of formation is −1.453 eV per atom, at 298 K, by acid-solution calorimetry, taken here to be of the form with space group Pnma (Majzlan et al., American Mineralogist, 2003).", "The measured magnetic order is antiferromagnetic, with a magnetic cell the same as the crystal's, at 65 K, by neutron diffraction, on a powder (Nambu et al., arXiv:2603.26634, 2026).", "The measured ordered moment of its Fe atoms is 4.45 μB, at 15 K, by neutron diffraction, on a powder (Zepeda-Alarcon et al., Journal of Applied Crystallography, 2014).", "Another published value of the ordered moment of its Fe atoms is 3.64 μB, at 65 K, by neutron diffraction, on a powder (Nambu et al., arXiv:2603.26634, 2026).", "The measured Néel temperature is 393 K, by SQUID magnetometry, on several aligned single crystals (Abrashev et al., arXiv:2002.12325, 2020).", "The measured direction of the moments is along the 3.0 Å axis, at 65 K, by neutron diffraction, on a powder (Nambu et al., arXiv:2603.26634, 2026).", "The measured bulk modulus is 112.3 GPa, by diffraction under pressure, on a powder (Wiethoff et al., Physics and Chemistry of Minerals, 2017).", "The measured heat capacity is 18.47 J/(K·mol of atoms), at 296 K, from summed Debye and Einstein functions (assessed by Gleason et al., 2008).", "The measured standard entropy is 14.93 J/(K·mol of atoms), at standard temperature, from the subambient heat capacity (Majzlan et al., American Mineralogist, 2003).", "The measured highest infrared-active phonon that isn't an LO mode is 3130 cm⁻¹, an O–H stretch, at 295 K, by infrared spectroscopy (Weckler and Lutz, European Journal of Solid State and Inorganic Chemistry, 1998).", "The measured hyperfine field of its Fe atoms is about 50.6 T, at 4.2 K, by Mössbauer spectroscopy, on a well-crystallised sample (quoted by Murad and Bowen, American Mineralogist, 1987).", "The measured isomer shift of its Fe atoms is 0.35 mm/s, against α-iron, at room temperature, by Mössbauer spectroscopy (quoted by Kuzmann et al., Pure and Applied Chemistry, 2003).", "A measured enthalpy of formation is usually for about 298 K, and from the elements in their standard states. It includes zero-point motion and the heat that the compound and its elements take up from 0 K, which a calculated formation energy leaves out.", "A measured gap includes the effects of vibrations and of spin–orbit coupling, which usually narrow it, and an optical one is lower again by the exciton's binding. Where the gap is indirect, a value that isn't said to be direct or indirect may be the lowest direct gap.", "A real order can be non-collinear, or repeat over a longer distance than any of the few arrangements that are calculated.", "An ordered moment that is measured by neutrons includes the orbital part, and in an antiferromagnet is lowered by zero-point fluctuations of the spins, while a calculated one is the spin within a sphere.", "Measured: density 4.2 g/cm³ (goethite, specific gravity of mineral).", "Measured: density 4.27 g/cm³ (goethite (α)).", "Measured: density 4.268 g/cm³ (goethite).", "Measured: formation enthalpy -558.98 kJ/mol (goethite, 298 K).", "Measured: formation enthalpy -559.6 kJ/mol (α (goethite), 298 K).", "Measured: formation enthalpy -559.3 kJ/mol (goethite (α), 298 K).", "Measured: volume 8.63 Å³/atom (273 K, diffraction).", "Measured: volume 8.55 Å³/atom (298 K, diffraction)."], "structure": {"cell": {"a": 9.986, "b": 3.027, "c": 4.615}, "sites": [["Fe", "4c", 0.1464, 0.25, 0.0522], ["O", "4c", 0.3013, 0.25, 0.8001], ["O", "4c", 0.4458, 0.25, 0.3038], ["H", "4c", 0.414, 0.25, 0.1021]], "relaxed_in": "r²SCAN+U (U = 2.5 eV on Fe)", "before_relaxation": {"source": "a measured one from the Crystallography Open Database", "space_group": "Pnma", "cell": {"a": 9.951, "b": 3.018, "c": 4.598}, "sites": [["Fe", "4c", 0.1463, 0.25, 0.0489], ["O", "4c", 0.3009, 0.25, 0.7943], ["O", "4c", 0.447, 0.25, 0.3013], ["H", "4c", 0.418, 0.25, 0.121]]}}, "notes_on_the_results": {"notes": ["Through its 6 O, Fe shares edges with 4 Fe, and corners with 4 Fe (Fe–O–Fe 124°).", "Another structure of this formula, a measured one (COD 1009073) in space group Pmn2_1, lies 6 meV per atom above the crystal.", "The relaxed crystal is itself among the listed phases, one from the Materials Project, and the Materials Project or the COD lists a sample in its space group.", "Occupations of the d shells' natural orbitals, out of 1 for each spin, with U = 2.5 eV on Fe: Fe, majority 1.00 × 3, 0.99 × 2 and minority 0.26, 0.25, 0.10 × 2, 0.08.", "The band gap is direct, at Γ."]}, "run_times": {"relaxation_and_ground_state": ["The learned potential PET-OMat, first guess at the structure, which DFT may not use (16 atoms): 12 s on 4 vCPUs (Intel Xeon).", "r²SCAN+U single point, 13 runs (16 atoms): from 6 s (64 k-points, light settings) to 1.7 min (72 k-points, spin-polarised) on 4 vCPUs (AMD EPYC), summing to 7.5 min.", "r²SCAN+U single point, 10 runs (spin-polarised): from 6 s (32 atoms, 32 k-points, light settings) to 12 s (16 atoms, 288 k-points) on 16 vCPUs (AMD EPYC), summing to 79 s.", "r²SCAN+U relaxation, 4 runs (16 atoms, spin-polarised): from 12 s (64 k-points, 7 steps) to 37 s (288 k-points, 18 steps) on 16 vCPUs (AMD EPYC), summing to 76 s.", "r²SCAN+U search for the lowest filling of the orbitals (16 atoms, 30 k-points, spin-polarised, light settings): 24 s on 4 vCPUs (AMD EPYC).", "r²SCAN+U single point with band energies, 2 runs (16 atoms, 288 k-points, spin-polarised): 12 s (bands at 4 k-points) and 17 s (bands at 98 k-points) on 16 vCPUs (AMD EPYC).", "Together these used 81 vCPU-minutes."]}}